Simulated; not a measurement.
{"formula": "ErCrO4(OH)", "space_group": "P2_1/c", "property": "band gap", "method": {"name": "HSE06, without phonons or spin–orbit coupling", "program": "our DFT code", "known_error": "We have no test on chromates, and in our tests on 35 oxides of other early transition metals with wide gaps, HSE06 lay 1.0 eV above the measured edge of absorption on average."}, "notes": ["The chromate ion also absorbs light below this gap, by an excitation within the ion, so the gap is no edge of absorption.", "Real 4f levels can lie within the gap, and absorb light below it.", "Coordinates of k are in the reciprocal axes of the conventional cell.", "The remaining notes are on the crystal's structure and ground state.", "Er is calculated as trivalent, with its 4f electrons held in the core, so their moment and levels are left out. Its PAW file is pslibrary's, regenerated with an added f projector that was set by agreement with VASP."], "values": {"band_gap_eV": 3.86, "gap_type": "direct", "valence_top_at": "Γ", "conduction_bottom_at": "Γ", "least_direct_gap_eV": 3.86}, "structure": {"cell": {"a": 8.072, "b": 11.291, "c": 11.055, "beta": 132.43}, "sites": [["Er", "4e", 0.2161, 0.0574, 0.3479], ["Er", "4e", 0.2613, 0.5732, 0.1809], ["Cr", "4e", 0.1348, 0.1724, 0.0018], ["Cr", "4e", 0.4034, 0.6905, 0.5392], ["O", "4e", 0.0326, 0.5491, 0.9038], ["O", "4e", 0.0558, 0.587, 0.6542], ["O", "4e", 0.0981, 0.1872, 0.4396], ["O", "4e", 0.1288, 0.1695, 0.1461], ["O", "4e", 0.2138, 0.619, 0.3632], ["O", "4e", 0.295, 0.7458, 0.6098], ["O", "4e", 0.3801, 0.1252, 0.0827], ["O", "4e", 0.3994, 0.0989, 0.8224], ["O", "4e", 0.4806, 0.0058, 0.6257], ["O", "4e", 0.4949, 0.1991, 0.4876], ["H", "4e", 0.0398, 0.1211, 0.6583], ["H", "4e", 0.4567, 0.5782, 0.8105]], "relaxed_in": "r²SCAN", "starting_structure": "a calculated one from the Materials Project"}, "ground_state": {"method": "r²SCAN", "program": "our DFT code", "energy_above_hull_meV_per_atom": 0, "band_gap_eV": 2.76, "magnetic_order_without_4f_moments": "none"}, "notes_on_the_results": {"notes": ["The conduction bands are as low at a point near k = (0, 0.33, 0), to within 0.01 eV."]}, "run_times": {"this_property": ["Our DFT code, HSE06 single point with band energies (64 atoms, 16 k-points, bands at 5 k-points): 14 min on 32 vCPUs (Intel Xeon)."]}}